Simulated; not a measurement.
{"formula": "ThGeO4", "space_group": "I4_1/a", "property": "surface energy and band edges", "of": {"face": "(1 1 0)", "termination": "2 O, with ThGe at 0.37 Å beneath it as cut"}, "method": {"name": "r²SCAN on a slab, with HSE06 for the band edges that are marked so", "program": "dft", "known_error": "In our tests on ten faces, ionisation energies were on average 0.4 eV off in HSE06 and 0.8 in r²SCAN, and up to 1.1 and 1.7 too low (MgO), and seven faces' affinities 0.3 and 0.4 eV off on average, and up to 0.9 and 1.2; the surface energy is untested."}, "notes": ["The band edges are the crystal's own, and leave out the face's states in the gap.", "The cut breaks 9.5 Th–O (2.39 to 2.47 Å) and 4.8 Ge–O (1.77 Å) bonds per nm², for the two new faces together.", "The slab is bare and stoichiometric. A learned potential (PET-OMat) chose its cut and starting positions, from which r²SCAN relaxed it, with its middle held. A reconstruction may have been missed.", "The values leave out spin–orbit coupling.", "The remaining notes are on the crystal's structure and ground state.", "The gap in r²SCAN is typically 20 to 30% too narrow, by our tests."], "values": {"surface_energy_J_per_m2": 1.26, "ionisation_energy_eV": 7.18, "electron_affinity_eV": 2.3, "ionisation_energy_hse06_eV": 7.98, "electron_affinity_hse06_eV": 1.9, "gap_at_face_eV": 4.03, "filled_surface_states_above_valence_top_eV": 0.85, "tensile_surface_stress_averaged_over_directions_N_per_m": -0.3, "outer_atoms_move_out_from_slab_middle_A": {"O": {"least": -0.24, "greatest": 0.2}}}, "structure": {"origin_choice": 2, "cell": {"a": 5.152, "c": 11.546}, "sites": [["Th", "4a", 0, 0.25, 0.125], ["Ge", "4b", 0, 0.25, 0.625], ["O", "16f", 0.1486, 0.0044, 0.2962]], "relaxed_in": "r²SCAN", "starting_structure": "a calculated one from the Materials Project", "slab": {"atoms": 60, "thickness_A": 18.2, "surface_cell": {"a": 6.83, "b": 6.83, "gamma": 115.5}}}, "ground_state": {"method": "r²SCAN", "program": "dft", "energy_above_hull_meV_per_atom": 0, "magnetic_order": "none"}, "notes_on_the_results": {"notes": ["Relaxing forms new Ge–O bonds of 1.92 Å in place of severed ones."]}, "run_times": {"this_property": ["The learned potential PET-OMat, first guess at the structure, which DFT may not use (12 atoms): 8 s on 4 vCPUs (AMD EPYC).", "The learned potential PET-OMat, screening and relaxations of candidate slabs, 3 runs (at most 128 atoms): from 2.5 min (1 face) to 9.2 min (12 faces) on 16 vCPUs (AMD EPYC), summing to 14 min.", "r²SCAN relaxation in a fixed cell, 2 runs (cell with vacuum): 39 s (36 atoms, 9 k-points, 7 steps) and 62 s (24 atoms, 16 k-points, 5 steps) on 4 vCPUs.", "r²SCAN single point, 4 runs: from 5 s (12 atoms, 80 k-points) to 31 s (24 atoms, 16 k-points, cell with vacuum) on 4 vCPUs, summing to 69 s.", "r²SCAN relaxation in a fixed cell, 4 runs (cell with vacuum): from 21 s (60 atoms, 9 k-points, 7 steps) to 85 s (60 atoms, 12 k-points, 6 steps) on 16 vCPUs, summing to 2.6 min.", "r²SCAN single point, 4 runs (cell with vacuum): from 8 s (36 atoms, 16 k-points) to 18 s (60 atoms, 12 k-points) on 16 vCPUs (AMD EPYC), summing to 45 s.", "r²SCAN single point, 4 runs: from 8 s (12 atoms, 72 k-points) to 33 s (36 atoms, 6 k-points, cell with vacuum) on 4 vCPUs, summing to 69 s.", "r²SCAN single point with band energies, 3 runs (cell with vacuum): from 23 s (36 atoms, 16 k-points, bands at 38 k-points) to 87 s (60 atoms, 12 k-points, bands at 29 k-points) on 16 vCPUs, summing to 2.3 min.", "r²SCAN single point with band energies, 2 runs (12 atoms, bands at 1 k-point): 5 s (32 k-points) and 5 s (4×4×4 k-mesh) on 4 vCPUs (AMD EPYC).", "HSE06 single point with band energies (12 atoms, 32 k-points, bands at 3 k-points): 21 s on 16 vCPUs (AMD EPYC).", "HSE06 single point, 3 runs (cell with vacuum): from 19 s (36 atoms, 4 k-points) to 29 s (36 atoms, 6 k-points) on 16 vCPUs (AMD EPYC), summing to 68 s.", "Together these used 6.0 vCPU-hours.", "These runs were for 3 cuts of its faces together."]}}